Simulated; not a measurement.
{"material": "amorphous Ge₄₇Se₅₃", "family": "selector and phase-change alloys", "design": {"base": "Ge", "second": "Se", "second_percent": 53, "third": null, "third_percent": 0, "fourth": null, "fourth_percent": 0}, "nominal_atomic_percent": {"Ge": 47.0, "Se": 53.0}, "method": "One cell of this glass, which learned potentials quenched from the melt and DFT then relaxed. One cell's values scatter about the glass's. The melts were cooled under a load, which was chosen to bring six trial glasses near their measured densities. So fast a quench leaves more disorder than a real glass has, and the composition may really crystallise or unmix. VASP then calculated the cells in r²SCAN+rVV10 at one k-point, without spin. A cell counts as relaxed if no force is over 0.15 eV/Å. A learned potential proposes how the ions follow a strain or a field, and directions in which it slides are pinned. That can leave one cell's modulus a fifth too high. The moduli are Voigt's averages, an upper bound. Neighbours are counted within 0.4 Å of the sum of their covalent radii but not across four-membered rings, and their means are over the atoms. The mean bond length averages each kind of bond's median. The formation energy is from the elements' crystals and molecules, whose runs had their own cutoff and k-meshes, with no correction. The electrons' responses are plain r²SCAN's. The spectrum is of independent electrons on a finer mesh, with the empty bands raised by HSE06's shift. Tauc's line is fitted where α is 100,000 to 400,000 per cm. The index is at 1550 nm, from that spectrum alone. The index leaves out the defects' absorption, below the Tauc gap or under 0.25 eV in r²SCAN. A nearly gapless cell's index can be a fifth from the others'.", "check_against_measurements": {"summary": "Against measurements on chalcogenide films and glasses, this method's mean error, and its root-mean-square error in a change, were: density 3% low and 4% (32 cases, and 1 with no value); Young's modulus 14% low and 20% (32 cases); index 7% high and 11% (18 cases); dielectric constant κ 4% high and 24% (8 cases, and 2 with no value); Tauc gap 22% low and 29% (27 cases). Over amorphous materials of all sorts, they were 1% high and 2% for 50 bond lengths, and 1% high and 13% for 53 coordination numbers. Between like materials the Tauc gap did no better than predicting no change. There were too few cases to judge dielectric constant κ. No formation energy or thermal conductivity was compared.", "properties": {"density": {"bar": "met", "least_change_taken_as_resolved": "10%"}, "Young's modulus": {"bar": "missed, with an error in a change of 20%, against a bar of 13% and 44% for predicting no change", "least_change_taken_as_resolved": "22%"}, "refractive index": {"bar": "missed, with an error in a change of 11%, against a bar of 3.5% and 22% for predicting no change", "least_change_taken_as_resolved": "13%"}, "mean bond length": {"bar": "missed, with an error in a change of 2.7% among films, against a bar of 2% and 22% for predicting no change", "least_change_taken_as_resolved": "4%"}, "mean coordination number": {"bar": "missed, with an error in a change of 13% (15% among films), against a bar of 10% and 69% for predicting no change", "least_change_taken_as_resolved": "17%"}}, "failed": {"Tauc gap, between like materials": "an error in a change of 29%, against a bar of 9% and 24% for predicting no change"}}, "atoms_in_the_cell": {"Ge": 47, "Se": 53}, "density_g_per_cm3": 4.685, "youngs_modulus_gpa": 28.91, "mean_coordination": 2.94, "mean_bond_length_angstrom": 2.468, "formation_energy_ev_per_atom": -0.145, "bulk_modulus_gpa": 20.707, "shear_modulus_gpa": 11.406, "failures": [], "structure_from_the_learned_potential": {"cubic_cell_side_angstrom": 13.9, "positions_angstrom": {"Ge": [[10.355, 5.622, 12.113], [9.246, 8.058, 11.469], [4.602, 2.16, 11.865], [5.964, 9.623, 4.866], [7.281, 2.502, 1.569], [8.662, 1.539, 7.098], [7.932, 10.204, 8.002], [4.47, 1.087, 3.408], [12.819, 13.006, 7.472], [2.289, 11.816, 7.0], [6.788, 2.929, 7.893], [0.099, 4.335, 10.811], [7.267, 5.921, 8.213], [8.725, 0.531, 4.77], [4.82, 9.473, 11.948], [9.385, 12.113, 7.669], [2.819, 2.117, 5.304], [11.898, 8.906, 13.818], [9.003, 8.513, 6.601], [5.806, 10.861, 6.994], [10.353, 11.794, 11.079], [4.723, 2.547, 9.223], [3.877, 12.799, 10.902], [4.047, 6.267, 6.891], [11.631, 1.268, 11.247], [11.455, 5.95, 2.295], [1.796, 7.812, 7.641], [11.951, 1.205, 8.729], [5.622, 6.461, 0.13], [5.614, 13.44, 0.367], [1.594, 0.831, 9.419], [13.015, 11.908, 1.406], [0.845, 5.37, 3.28], [1.113, 12.983, 3.541], [12.131, 6.99, 5.505], [12.596, 7.653, 9.131], [12.201, 3.287, 4.888], [4.901, 11.105, 1.097], [10.396, 1.985, 3.505], [10.829, 12.84, 0.408], [2.017, 9.626, 3.957], [10.913, 3.095, 13.817], [4.447, 4.344, 0.798], [4.062, 6.45, 10.79], [8.381, 8.744, 13.795], [6.459, 13.428, 4.125], [1.88, 6.88, 13.526]], "Se": [[0.116, 2.612, 8.734], [11.154, 9.126, 5.778], [6.39, 6.571, 11.775], [3.448, 0.873, 7.97], [6.799, 10.541, 13.361], [11.36, 9.464, 11.54], [10.591, 5.306, 4.915], [9.178, 3.723, 2.338], [12.256, 6.575, 13.554], [0.662, 12.565, 9.249], [2.297, 0.841, 11.675], [7.904, 9.815, 10.311], [6.638, 4.701, 6.274], [13.115, 11.603, 3.811], [5.621, 7.598, 8.418], [2.527, 6.322, 1.989], [13.081, 3.973, 2.328], [3.291, 11.325, 12.785], [11.394, 11.32, 8.74], [0.038, 9.853, 0.459], [3.958, 1.123, 1.01], [12.349, 13.024, 12.164], [3.056, 4.789, 12.602], [3.49, 4.634, 8.942], [5.963, 2.995, 3.471], [1.018, 8.066, 9.915], [6.681, 3.526, 13.475], [0.904, 9.749, 6.368], [0.704, 0.953, 4.939], [6.912, 11.188, 3.273], [1.896, 4.492, 5.171], [7.586, 7.852, 4.842], [13.211, 2.601, 12.472], [8.828, 0.078, 9.008], [13.367, 7.428, 3.498], [6.017, 13.178, 6.538], [10.684, 2.832, 7.459], [11.596, 1.11, 1.517], [1.065, 13.302, 1.212], [10.136, 12.6, 5.462], [13.633, 6.26, 7.204], [5.984, 0.002, 11.891], [4.126, 8.295, 4.321], [7.545, 7.134, 1.38], [7.763, 0.2, 1.332], [9.466, 6.753, 8.089], [11.801, 5.318, 10.104], [3.984, 8.306, 0.118], [9.547, 1.828, 12.165], [3.918, 10.415, 8.306], [10.15, 9.511, 1.386], [3.141, 11.882, 4.154], [7.611, 4.182, 9.774]]}}, "structure_relaxed_by_dft": {"cubic_cell_side_angstrom": 13.913, "positions_angstrom": {"Ge": [[10.493, 5.466, 12.497], [9.021, 7.955, 11.398], [4.771, 2.358, 11.598], [6.003, 9.62, 4.867], [7.289, 2.505, 1.639], [8.751, 1.599, 7.059], [7.856, 10.222, 8.035], [4.629, 1.075, 3.614], [12.848, 12.935, 7.579], [2.079, 11.727, 6.876], [6.78, 2.901, 7.74], [0.191, 4.205, 10.873], [7.158, 5.921, 8.302], [8.805, 0.541, 4.759], [4.926, 9.508, 11.789], [9.352, 12.11, 7.646], [2.875, 2.235, 5.337], [11.871, 8.928, 13.799], [8.955, 8.471, 6.753], [5.763, 10.868, 6.975], [10.348, 11.708, 11.189], [4.697, 2.42, 8.989], [4.158, 12.969, 10.737], [4.021, 6.259, 6.831], [11.723, 1.145, 11.287], [11.334, 6.111, 2.376], [1.748, 7.662, 7.618], [11.932, 1.144, 8.763], [5.522, 6.551, 0.156], [5.602, 13.573, 0.376], [1.612, 0.802, 9.336], [13.084, 11.888, 1.421], [0.783, 5.588, 3.243], [1.209, 13.023, 3.546], [12.061, 6.928, 5.619], [12.56, 7.524, 9.21], [12.266, 3.373, 4.842], [4.695, 11.27, 0.86], [10.52, 1.989, 3.473], [10.908, 12.874, 0.429], [2.057, 9.606, 3.908], [11.003, 3.055, 13.76], [4.384, 4.436, 0.9], [4.007, 6.391, 10.773], [8.303, 8.778, 13.761], [6.569, 13.373, 4.125], [1.807, 6.945, 13.355]], "Se": [[0.093, 2.579, 8.741], [11.135, 9.071, 6.016], [6.321, 6.488, 11.796], [3.361, 0.709, 7.737], [6.745, 10.625, 13.34], [11.298, 9.324, 11.515], [10.518, 5.254, 5.004], [9.346, 3.649, 2.108], [12.382, 6.592, 13.809], [0.594, 12.599, 9.445], [2.54, 0.967, 11.523], [7.897, 10.041, 10.366], [6.671, 4.798, 6.266], [13.207, 11.647, 3.837], [5.551, 7.641, 8.466], [2.331, 6.643, 1.88], [13.027, 4.145, 2.345], [3.381, 11.437, 12.55], [11.339, 11.296, 8.811], [0.027, 9.85, 0.424], [3.939, 1.152, 1.276], [12.449, 12.932, 12.262], [3.03, 4.755, 12.666], [3.511, 4.564, 8.885], [6.17, 2.973, 3.657], [0.964, 8.043, 9.896], [6.581, 3.584, 13.622], [0.824, 9.538, 6.293], [0.774, 1.126, 4.7], [6.931, 11.146, 3.248], [1.999, 4.706, 5.007], [7.639, 7.844, 4.902], [13.349, 2.459, 12.522], [8.868, 0.117, 8.95], [13.223, 7.556, 3.605], [6.108, 13.171, 6.544], [10.73, 2.893, 7.583], [11.792, 1.132, 1.521], [1.22, 13.135, 1.186], [10.202, 12.608, 5.474], [13.579, 6.09, 7.269], [6.089, 0.174, 11.925], [4.174, 8.267, 4.285], [7.389, 7.293, 1.442], [7.764, 0.194, 1.386], [9.392, 6.713, 8.266], [11.804, 5.175, 10.412], [3.899, 8.393, 13.841], [9.623, 1.715, 12.242], [3.81, 10.471, 8.206], [10.108, 9.557, 1.326], [3.185, 11.883, 4.346], [7.467, 4.072, 9.765]]}}, "run_times": ["melt and quench on a learned NEP in LAMMPS, and an anneal on PET-MAD-S 1.6, 6 runs (100 atoms): 844 to 1,565 s each on 4 vCPUs (AMD EPYC).", "r²SCAN+rVV10 relaxation in VASP, 6 runs (100 atoms): 319 to 1,264 s each on 16 vCPUs (AMD EPYC, Intel Xeon).", "r²SCAN response to a field in VASP, 4 runs (100 atoms): 2,264 to 3,148 s each on 16 vCPUs (AMD EPYC).", "r²SCAN+rVV10 force constants in VASP, 4 runs (100 atoms): 411 to 595 s each on 16 vCPUs (AMD EPYC, Intel Xeon).", "r²SCAN+rVV10 elastic constants in VASP, 6 runs (100 atoms): 568 to 1,225 s each on 16 vCPUs (AMD EPYC, Intel Xeon).", "HSE06 levels in VASP, 4 runs (100 atoms): 133 to 157 s each on 16 vCPUs (AMD EPYC, Intel Xeon).", "r²SCAN optical spectrum in VASP, 4 runs (100 atoms): 314 to 632 s each on 16 vCPUs (AMD EPYC, Intel Xeon)."]}